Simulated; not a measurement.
{"formula": "Sc6Sn2ON", "space_group": "Fm-3m", "property": "Mössbauer parameters", "of": {"nucleus": "119Sn"}, "method": {"name": "r²SCAN", "program": "dft", "known_error": "In our tests its isomer shifts missed 27 measured ones by 0.12 mm/s on average, and its splittings were typically a quarter off, and too large for tin(II)."}, "notes": ["The parameters are for atoms at rest. Velocities are for the γ ray of 23.87 keV.", "The isomer shift is against CaSnO₃ or SnO₂, from the density at the nucleus by a straight line that is fitted to the measured shifts of 27 sites. How well it ranks similar crystals hasn't been tested.", "The values leave out spin–orbit coupling."], "values": {"sites": {"Sn": {"isomer_shift_mm_per_s": 1.55, "quadrupole_splitting_mm_per_s": 0}}}, "structure": {"cell": {"a": 8.877}, "sites": [["Sc", "24e", 0.2524, 0, 0], ["Sn", "8c", 0.25, 0.25, 0.25], ["O", "4a", 0, 0, 0], ["N", "4b", 0.5, 0.5, 0.5]], "relaxed_in": "r²SCAN", "starting_structure": "a calculated one from the Alexandria database"}, "ground_state": {"method": "r²SCAN", "program": "dft", "energy_above_hull_meV_per_atom": 51, "magnetic_order": "none"}, "notes_on_the_results": {"notes": ["By Löwdin's projections, Sn's valence shell holds 1.37 s and 3.51 p electrons. These counts move charge from anions to cations, so they compare only between sites with like neighbours, and to about 0.03 electron. In a few test crystals an s electron was worth about +3.6 mm/s of shift, and a p electron −0.4."]}, "run_times": {"this_property": ["r²SCAN single point with electric field gradients, 2 runs (10 atoms): 11 s (10×10×10 k-mesh) and 15 s (13×13×13 k-mesh) on 4 vCPUs (AMD EPYC).", "r²SCAN single point (10 atoms, 8×8×8 k-mesh): 10 s on 4 vCPUs (AMD EPYC).", "Together these used 2.4 vCPU-minutes."]}}